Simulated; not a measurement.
{"formula": "RbLiSO4", "space_group": "P2_1/c", "property": "infrared spectrum", "method": {"name": "r²SCAN, from the harmonic vibrations at Γ and the Born charges", "program": "dft", "known_error": "In our tests of r²SCAN on 200 measured infrared and Raman lines of 41 crystals, half of the frequencies were within 1.6% and nine in ten within 7%, soft ones worst, but no intensity was compared with a measurement."}, "notes": ["By symmetry, the optical modes are 21Ag + 21Bg, seen in Raman spectra alone; and 20Au + 19Bu, seen in infrared spectra alone.", "Only a few kinds of bond are examined in naming a mode's motion, so it may also stretch others.", "The lines are at their harmonic, transverse frequencies. Stability away from Γ wasn't calculated. Intensities are areas, averaged over directions and for a mole of the formula as it's written. A relative one has the largest as 100, and is null where symmetry forbids the line. Brackets give the direction of the field that is absorbed. Only the main shares of the kinetic energy are given.", "The remaining notes are on the crystal's structure and ground state.", "The gap in r²SCAN is typically 20 to 30% too narrow, by our tests."], "caution": "Some of these results are doubtful; see the notes after them.", "structure": {"cell": {"a": 5.278, "b": 8.757, "c": 10.483, "beta": 119.88}, "sites": [["Rb", "4e", 0.0035, 0.0054, 0.2705], ["Li", "4e", 0.3343, 0.6804, 0.591], ["S", "4e", 0.3293, 0.2051, 0.076], ["O", "4e", 0.0444, 0.2353, 0.5503], ["O", "4e", 0.335, 0.0375, 0.0908], ["O", "4e", 0.3673, 0.2476, 0.9495], ["O", "4e", 0.4295, 0.7279, 0.788]], "relaxed_in": "r²SCAN", "starting_structure": "a measured one from the Crystallography Open Database"}, "values": {"infrared_active_lines": 39, "strongest_line_cm-1": 1114, "its_intensity_km_per_mol": 774, "total_intensity_km_per_mol": 3318, "highest_polar_longitudinal_frequency_cm-1": 1217, "lines": [{"frequency_cm-1": 31, "symmetry": "Ag", "relative_intensity": null, "raman_active": true, "kinetic_energy": "O 49%, Rb 39%"}, {"frequency_cm-1": 47, "symmetry": "Bg", "relative_intensity": null, "raman_active": true, "kinetic_energy": "O 68%, Rb 26%", "motion": "turns SO₄ groups"}, {"frequency_cm-1": 55, "symmetry": "Au (∥ b)", "relative_intensity": 0, "raman_active": false, "kinetic_energy": "Rb 48%, O 40%"}, {"frequency_cm-1": 60, "symmetry": "Au (∥ b)", "relative_intensity": 0, "raman_active": false, "kinetic_energy": "Rb 98%"}, {"frequency_cm-1": 61, "symmetry": "Bu (⊥ b)", "relative_intensity": 2, "raman_active": false, "kinetic_energy": "O 69%, Rb 23%", "motion": "turns SO₄ groups"}, {"frequency_cm-1": 64, "symmetry": "Bg", "relative_intensity": null, "raman_active": true, "kinetic_energy": "Rb 94%"}, {"frequency_cm-1": 64, "symmetry": "Ag", "relative_intensity": null, "raman_active": true, "kinetic_energy": "Rb 88%"}, {"frequency_cm-1": 72, "symmetry": "Ag", "relative_intensity": null, "raman_active": true, "kinetic_energy": "Rb 83%"}, {"frequency_cm-1": 78, "symmetry": "Au (∥ b)", "relative_intensity": 1, "raman_active": false, "kinetic_energy": "Rb 57%, O 37%"}, {"frequency_cm-1": 79, "symmetry": "Bg", "relative_intensity": null, "raman_active": true, "kinetic_energy": "Rb 78%, O 19%"}, {"frequency_cm-1": 80, "symmetry": "Bu (⊥ b)", "relative_intensity": 0, "raman_active": false, "kinetic_energy": "O 53%, Rb 36%"}, {"frequency_cm-1": 81, "symmetry": "Ag", "relative_intensity": null, "raman_active": true, "kinetic_energy": "Rb 55%, O 35%"}, {"frequency_cm-1": 82, "symmetry": "Bg", "relative_intensity": null, "raman_active": true, "kinetic_energy": "Rb 60%, O 35%"}, {"frequency_cm-1": 86, "symmetry": "Ag", "relative_intensity": null, "raman_active": true, "kinetic_energy": "O 55%, S 23%, Rb 19%", "motion": "shifts SO₄ groups"}, {"frequency_cm-1": 95, "symmetry": "Bu (⊥ b)", "relative_intensity": 2, "raman_active": false, "kinetic_energy": "Rb 67%, O 24%"}, {"frequency_cm-1": 99, "symmetry": "Au (∥ b)", "relative_intensity": 2, "raman_active": false, "kinetic_energy": "O 55%, Rb 26%, S 18%", "motion": "shifts SO₄ groups"}, {"frequency_cm-1": 100, "symmetry": "Bu (⊥ b)", "relative_intensity": 4, "raman_active": false, "kinetic_energy": "Rb 44%, O 40%"}, {"frequency_cm-1": 107, "symmetry": "Au (∥ b)", "relative_intensity": 1, "raman_active": false, "kinetic_energy": "O 76%, Rb 15%", "motion": "turns SO₄ groups"}, {"frequency_cm-1": 109, "symmetry": "Bu (⊥ b)", "relative_intensity": 2, "raman_active": false, "kinetic_energy": "O 58%, Rb 25%"}, {"frequency_cm-1": 115, "symmetry": "Ag", "relative_intensity": null, "raman_active": true, "kinetic_energy": "O 72%, S 21%", "motion": "shifts SO₄ groups"}, {"frequency_cm-1": 118, "symmetry": "Bg", "relative_intensity": null, "raman_active": true, "kinetic_energy": "O 60%, Rb 24%"}, {"frequency_cm-1": 126, "symmetry": "Ag", "relative_intensity": null, "raman_active": true, "kinetic_energy": "O 77%"}, {"frequency_cm-1": 129, "symmetry": "Bg", "relative_intensity": null, "raman_active": true, "kinetic_energy": "O 81%, S 16%"}, {"frequency_cm-1": 135, "symmetry": "Ag", "relative_intensity": null, "raman_active": true, "kinetic_energy": "O 87%", "motion": "turns SO₄ groups"}, {"frequency_cm-1": 137, "symmetry": "Au (∥ b)", "relative_intensity": 0, "raman_active": false, "kinetic_energy": "O 86%", "motion": "turns SO₄ groups"}, {"frequency_cm-1": 140, "symmetry": "Bu (⊥ b)", "relative_intensity": 0, "raman_active": false, "kinetic_energy": "O 86%", "motion": "turns SO₄ groups"}, {"frequency_cm-1": 150, "symmetry": "Bg", "relative_intensity": null, "raman_active": true, "kinetic_energy": "O 70%, S 24%", "motion": "shifts SO₄ groups"}, {"frequency_cm-1": 155, "symmetry": "Bg", "relative_intensity": null, "raman_active": true, "kinetic_energy": "O 79%", "motion": "turns SO₄ groups"}, {"frequency_cm-1": 164, "symmetry": "Au (∥ b)", "relative_intensity": 0, "raman_active": false, "kinetic_energy": "O 83%", "motion": "turns SO₄ groups"}, {"frequency_cm-1": 166, "symmetry": "Au (∥ b)", "relative_intensity": 0, "raman_active": false, "kinetic_energy": "O 72%, S 24%", "motion": "shifts SO₄ groups"}, {"frequency_cm-1": 179, "symmetry": "Bu (⊥ b)", "relative_intensity": 0, "raman_active": false, "kinetic_energy": "O 89%", "motion": "turns SO₄ groups"}, {"frequency_cm-1": 195, "symmetry": "Bg", "relative_intensity": null, "raman_active": true, "kinetic_energy": "O 70%, S 29%", "motion": "shifts SO₄ groups"}, {"frequency_cm-1": 200, "symmetry": "Ag", "relative_intensity": null, "raman_active": true, "kinetic_energy": "O 89%", "motion": "turns SO₄ groups"}, {"frequency_cm-1": 382, "symmetry": "Bg", "relative_intensity": null, "raman_active": true, "kinetic_energy": "Li 87%"}, {"frequency_cm-1": 383, "symmetry": "Ag", "relative_intensity": null, "raman_active": true, "kinetic_energy": "Li 87%"}, {"frequency_cm-1": 394, "symmetry": "Au (∥ b)", "relative_intensity": 22, "raman_active": false, "kinetic_energy": "Li 79%, O 21%"}, {"frequency_cm-1": 404, "symmetry": "Bu (⊥ b)", "relative_intensity": 14, "raman_active": false, "kinetic_energy": "Li 69%, O 31%"}, {"frequency_cm-1": 405, "symmetry": "Au (∥ b)", "relative_intensity": 0, "raman_active": false, "kinetic_energy": "Li 51%, O 49%"}, {"frequency_cm-1": 408, "symmetry": "Ag", "relative_intensity": null, "raman_active": true, "kinetic_energy": "Li 61%, O 38%"}, {"frequency_cm-1": 408, "symmetry": "Bg", "relative_intensity": null, "raman_active": true, "kinetic_energy": "Li 55%, O 44%"}, {"frequency_cm-1": 421, "symmetry": "Bu (⊥ b)", "relative_intensity": 8, "raman_active": false, "kinetic_energy": "Li 51%, O 48%"}, {"frequency_cm-1": 430, "symmetry": "Ag", "relative_intensity": null, "raman_active": true, "kinetic_energy": "O 57%, Li 43%"}, {"frequency_cm-1": 432, "symmetry": "Bu (⊥ b)", "relative_intensity": 19, "raman_active": false, "kinetic_energy": "Li 70%, O 29%"}, {"frequency_cm-1": 439, "symmetry": "Bg", "relative_intensity": null, "raman_active": true, "kinetic_energy": "O 50%, Li 49%"}, {"frequency_cm-1": 449, "symmetry": "Au (∥ b)", "relative_intensity": 5, "raman_active": false, "kinetic_energy": "O 58%, Li 40%", "motion": "bends SO₄ groups"}, {"frequency_cm-1": 460, "symmetry": "Au (∥ b)", "relative_intensity": 0, "raman_active": false, "kinetic_energy": "O 49%, Li 48%"}, {"frequency_cm-1": 470, "symmetry": "Bu (⊥ b)", "relative_intensity": 14, "raman_active": false, "kinetic_energy": "O 63%, Li 36%", "motion": "bends SO₄ groups"}, {"frequency_cm-1": 473, "symmetry": "Bg", "relative_intensity": null, "raman_active": true, "kinetic_energy": "O 61%, Li 38%", "motion": "bends SO₄ groups"}, {"frequency_cm-1": 476, "symmetry": "Ag", "relative_intensity": null, "raman_active": true, "kinetic_energy": "O 64%, Li 35%", "motion": "bends SO₄ groups"}, {"frequency_cm-1": 479, "symmetry": "Ag", "relative_intensity": null, "raman_active": true, "kinetic_energy": "O 59%, Li 39%", "motion": "bends SO₄ groups"}, {"frequency_cm-1": 480, "symmetry": "Au (∥ b)", "relative_intensity": 0, "raman_active": false, "kinetic_energy": "O 53%, Li 45%"}, {"frequency_cm-1": 484, "symmetry": "Bg", "relative_intensity": null, "raman_active": true, "kinetic_energy": "O 62%, Li 36%", "motion": "bends SO₄ groups"}, {"frequency_cm-1": 486, "symmetry": "Bu (⊥ b)", "relative_intensity": 13, "raman_active": false, "kinetic_energy": "O 57%, Li 42%"}, {"frequency_cm-1": 613, "symmetry": "Bu (⊥ b)", "relative_intensity": 5, "raman_active": false, "kinetic_energy": "O 72%, S 23%", "motion": "bends SO₄ groups"}, {"frequency_cm-1": 615, "symmetry": "Ag", "relative_intensity": null, "raman_active": true, "kinetic_energy": "O 73%, S 23%", "motion": "bends SO₄ groups"}, {"frequency_cm-1": 618, "symmetry": "Au (∥ b)", "relative_intensity": 4, "raman_active": false, "kinetic_energy": "O 73%, S 22%", "motion": "bends SO₄ groups"}, {"frequency_cm-1": 619, "symmetry": "Bg", "relative_intensity": null, "raman_active": true, "kinetic_energy": "O 74%, S 19%", "motion": "bends SO₄ groups"}, {"frequency_cm-1": 621, "symmetry": "Bu (⊥ b)", "relative_intensity": 3, "raman_active": false, "kinetic_energy": "O 72%, S 25%", "motion": "bends SO₄ groups"}, {"frequency_cm-1": 626, "symmetry": "Au (∥ b)", "relative_intensity": 2, "raman_active": false, "kinetic_energy": "O 76%, S 20%", "motion": "bends SO₄ groups"}, {"frequency_cm-1": 626, "symmetry": "Ag", "relative_intensity": null, "raman_active": true, "kinetic_energy": "O 72%, S 23%", "motion": "bends SO₄ groups"}, {"frequency_cm-1": 626, "symmetry": "Bg", "relative_intensity": null, "raman_active": true, "kinetic_energy": "O 73%, S 21%", "motion": "bends SO₄ groups"}, {"frequency_cm-1": 627, "symmetry": "Bu (⊥ b)", "relative_intensity": 5, "raman_active": false, "kinetic_energy": "O 72%, S 23%", "motion": "bends SO₄ groups"}, {"frequency_cm-1": 634, "symmetry": "Au (∥ b)", "relative_intensity": 2, "raman_active": false, "kinetic_energy": "O 69%, S 21%", "motion": "bends SO₄ groups"}, {"frequency_cm-1": 641, "symmetry": "Ag", "relative_intensity": null, "raman_active": true, "kinetic_energy": "O 71%, S 20%", "motion": "bends SO₄ groups"}, {"frequency_cm-1": 653, "symmetry": "Bg", "relative_intensity": null, "raman_active": true, "kinetic_energy": "O 72%, S 17%", "motion": "bends SO₄ groups"}, {"frequency_cm-1": 1003, "symmetry": "Ag", "relative_intensity": null, "raman_active": true, "kinetic_energy": "O 99%", "motion": "stretches S–O symmetrically"}, {"frequency_cm-1": 1005, "symmetry": "Bu (⊥ b)", "relative_intensity": 0, "raman_active": false, "kinetic_energy": "O 98%", "motion": "stretches S–O symmetrically"}, {"frequency_cm-1": 1006, "symmetry": "Bg", "relative_intensity": null, "raman_active": true, "kinetic_energy": "O 98%", "motion": "stretches S–O symmetrically"}, {"frequency_cm-1": 1007, "symmetry": "Au (∥ b)", "relative_intensity": 0, "raman_active": false, "kinetic_energy": "O 98%", "motion": "stretches S–O symmetrically"}, {"frequency_cm-1": 1097, "symmetry": "Bu (⊥ b)", "relative_intensity": 95, "raman_active": false, "kinetic_energy": "O 55%, S 45%", "motion": "stretches S–O antisymmetrically"}, {"frequency_cm-1": 1101, "symmetry": "Ag", "relative_intensity": null, "raman_active": true, "kinetic_energy": "O 55%, S 45%", "motion": "stretches S–O antisymmetrically"}, {"frequency_cm-1": 1110, "symmetry": "Bg", "relative_intensity": null, "raman_active": true, "kinetic_energy": "O 55%, S 45%", "motion": "stretches S–O antisymmetrically"}, {"frequency_cm-1": 1113, "symmetry": "Au (∥ b)", "relative_intensity": 0, "raman_active": false, "kinetic_energy": "O 55%, S 45%", "motion": "stretches S–O antisymmetrically"}, {"frequency_cm-1": 1114, "symmetry": "Bu (⊥ b)", "relative_intensity": 100, "raman_active": false, "kinetic_energy": "O 56%, S 44%", "motion": "stretches S–O antisymmetrically"}, {"frequency_cm-1": 1117, "symmetry": "Ag", "relative_intensity": null, "raman_active": true, "kinetic_energy": "O 56%, S 44%", "motion": "stretches S–O antisymmetrically"}, {"frequency_cm-1": 1127, "symmetry": "Au (∥ b)", "relative_intensity": 88, "raman_active": false, "kinetic_energy": "O 58%, S 42%", "motion": "stretches S–O antisymmetrically"}, {"frequency_cm-1": 1148, "symmetry": "Bg", "relative_intensity": null, "raman_active": true, "kinetic_energy": "O 56%, S 44%", "motion": "stretches S–O antisymmetrically"}, {"frequency_cm-1": 1152, "symmetry": "Ag", "relative_intensity": null, "raman_active": true, "kinetic_energy": "O 56%, S 43%", "motion": "stretches S–O antisymmetrically"}, {"frequency_cm-1": 1177, "symmetry": "Bu (⊥ b)", "relative_intensity": 0, "raman_active": false, "kinetic_energy": "O 58%, S 42%", "motion": "stretches S–O antisymmetrically"}, {"frequency_cm-1": 1188, "symmetry": "Au (∥ b)", "relative_intensity": 10, "raman_active": false, "kinetic_energy": "O 56%, S 44%", "motion": "stretches S–O antisymmetrically"}, {"frequency_cm-1": 1193, "symmetry": "Bg", "relative_intensity": null, "raman_active": true, "kinetic_energy": "O 56%, S 44%", "motion": "stretches S–O antisymmetrically"}]}, "ground_state": {"method": "r²SCAN", "program": "dft", "energy_above_hull_meV_per_atom": 0, "magnetic_order": "none"}, "notes_on_the_results": {"notes": ["The second strongest line, at 1097 cm⁻¹, is 95% as strong as the strongest, so a small error could make them change places.", "The Born charges, as means over directions and each element's atoms, are 1.23 for Rb, 1.10 for Li, 3.35 for S and −1.42 for O. A line's dipole needn't follow from the mean Born charges, since their principal values run from −2.35 to −0.91 for O."]}, "run_times": {"this_property": ["r²SCAN DFPT Γ-point phonons, permittivity and Born charges with their ground state (28 atoms, 24 k-points, further k-points of its own for the field's response): 55 s on 16 vCPUs (AMD EPYC)."]}}